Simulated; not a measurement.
{"formula": "Ni2Al3", "space_group": "P-3m1", "property": "phonon-limited electrical resistivity", "method": {"name": "Harmonic phonons and their coupling to the electrons by linear response in r²SCAN, without spin–orbit coupling, and then the Boltzmann equation, whose result our own script scales to the converged plasma energy", "program": "dft", "known_error": "In our tests it gave 0.35 to 1.6 times the measured resistivities of 37 compounds, and typically 0.85 times."}, "notes": ["The mesh of phonons stands for a supercell 12 Å wide. The electrons' smearing of 0.4 eV, with which the phonons were calculated, can hide a weak charge-density wave. For the sums over the Fermi surface, the phonons and their coupling were interpolated onto a much denser mesh.", "The resistivity that is given without an axis is the inverse of the conductivity's mean over directions, the mean free path is a mean too, and the plasma energy a root mean square.", "The wire is a square one along the best of three directions at right angles, whose walls scatter every electron diffusely. Wires in other directions may differ: in our two tests on cubic metals, they gave up to 7% more in NiAl, and about twice as much in ReO₃.", "In our tests on 20 superconductors, λ in r²SCAN was typically 1.5 times the value inferred from experiment."], "caution": "Some of these results are doubtful; see the notes after them.", "structure": {"cell": {"a": 4.007, "c": 4.861}, "sites": [["Ni", "2d", "1/3", "2/3", 0.1462], ["Al", "1a", 0, 0, 0], ["Al", "2d", "1/3", "2/3", 0.6484]], "relaxed_in": "r²SCAN", "starting_structure": "a calculated one from the Materials Project"}, "values": {"resistivity_300K_microohm_cm": 5.0, "resistivity_by_axis_300K_microohm_cm": {"a": 4.5, "c": 6.5}, "resistivity_rise_300K_percent_per_K": 0.41, "resistivity_77K_microohm_cm": 0.39, "resistivity_of_8nm_wire_along_best_of_three_axes_300K_microohm_cm": 18, "current_weighted_mean_free_path_300K_nm": 31, "drude_lifetime_300K_fs": 34, "electronic_thermal_conductivity_by_wiedemann_franz_300K_W_per_m_K": 150, "plasma_energy_eV": 5.4, "plasma_energy_by_axis_eV": {"a": 5.8, "c": 4.5}, "root_mean_square_fermi_speed_1e6_m_per_s": 0.79, "states_of_both_spins_at_fermi_level_per_eV_per_atom": 0.24, "electron_phonon_coupling_lambda": 0.13, "transport_electron_phonon_coupling": 0.14, "phonon_energy_below_which_half_of_the_transport_coupling_lies_meV": 28, "phonon_energy_below_which_half_of_the_resistivity_at_77K_lies_meV": 24}, "ground_state": {"method": "r²SCAN", "program": "dft", "energy_above_hull_meV_per_atom": 0, "magnetic_order": "none"}, "notes_on_the_results": {"notes": ["In μΩ cm, the resistivity is 1207 times the transport coupling, λ_tr, over the square of the plasma energy in eV, times 0.88 for how fully 300 K excites the phonons, and times 0.96 for the rest: the current favours the states that scatter least, and the bands change within kT of the Fermi level. The rise with temperature and the value at 77 K are by Ziman's formula, which at 77 K lay 10 to 80% above the full Boltzmann equation in our tests.", "The mean free path isn't scaled to the converged plasma energy, and its convergence with the mesh for the Fermi surface wasn't checked. With an eighth of the points on the mesh for the Fermi surface, the resistivity comes out within 1%, and the wire's differs by 4%. The full mesh's density of states is within 3% of the converged one. The phonons' own mesh wasn't refined. At q = (0.5, 0, 0) and q = (0.5, 0, 0.5) in the reciprocal axes of the cell that is given, where a distortion would double the primitive cell, the phonons are merely interpolated, so an instability there could be missed."]}, "run_times": {"this_property": ["r²SCAN single point, 2 runs (5 atoms): 5 s (144 k-points) and 7 s (1,470 k-points) on 4 vCPUs (AMD EPYC).", "r²SCAN relaxation (5 atoms, 648 k-points, 2 steps): 8 s on 4 vCPUs (AMD EPYC).", "r²SCAN DFPT electron–phonon coupling with its ground state, Boltzmann resistivity and Eliashberg equations (5 atoms, 486 k-points, 18-point q-mesh, 9,216-point fine k- and q-mesh): 16 min on 16 vCPUs (AMD EPYC).", "Together these used 4.4 vCPU-hours."]}}